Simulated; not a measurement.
{"formula": "CrTe2", "space_group": "P-3m1", "property": "relaxed structure and ground state", "method": {"name": "r²SCAN0", "program": "dft", "in_general": "The crystal is relaxed with density functional theory in a plane-wave PAW code, using r²SCAN0, a hybrid of r²SCAN with a quarter of exact exchange, with spin. DFT starts from a learned potential's guess (PET-MAD or PET-OMat) where that lies near the starting structure, and from the starting structure too where the guess goes far. A few collinear magnetic orders are tried wherever a moment survives, and the relaxation keeps the starting symmetry unless such an order lowers it. All this is at 0 K, for perfectly ordered crystals, without zero-point energy, spin–orbit coupling, a Hubbard U or long-range dispersion forces. Here r²SCAN relaxes each crystal first and searches its magnetic orders. r²SCAN0 then relaxes it again on a coarser k-mesh, and its energy is corrected to the usual mesh by the change that r²SCAN shows between the two. In HSE06, where we tested it, that leaves an error of about 2 meV per atom in an insulator, and up to 20 in a metal. Where both functionals give a crystal no moments and a gap of over 0.15 eV, and r²SCAN shows that the coarser mesh displaces its structure, that is corrected in the same way."}, "notes": ["r²SCAN0 began from r²SCAN's result, and ran on a coarser k-mesh. Its energy is corrected to the usual mesh by the change that r²SCAN shows between the two, which in a metal leaves it uncertain by 5 to 20 meV per atom."], "values": {"volume_Å3_per_atom": 26.94, "density_g_per_cm3": 6.31, "formation_energy_eV_per_atom": -0.394, "band_gap_eV": 0.0, "magnetic_order": "antiferromagnetic", "net_spin_moment_μB_per_formula_unit": 0.0, "largest_atomic_spin_moment_μB": 3.39}, "structure": {"cell": {"a": 3.904, "c": 6.123}, "sites": [["Cr", "1a", 0, 0, 0], ["Te", "2d", "1/3", "2/3", 0.2492]], "relaxed_in": "r²SCAN0", "starting_structure": "a calculated one from the Materials Project", "before_relaxation": {"space_group": "P-3m1", "cell": {"a": 3.863, "c": 6.2}, "sites": [["Cr", "1a", 0, 0, 0], ["Te", "2d", "1/3", "2/3", 0.2479]]}}, "notes_on_the_results": {"notes": ["Relaxed CrTe₂: space group P-3m1, 3 atoms in the primitive cell, 26.94 Å³ per atom, 6.31 g/cm³", "Neighbours: Cr has 6 Te at 2.72 Å [CrTe₆ octahedron]. Te has 3 Cr at 2.72 Å. The shortest Cr–Cr distance is 3.90 Å.", "The strongest bonds, judged by their lengths, form layers, and the shortest contact between those is Te–Te at 3.81 Å.", "Formation energy: −0.394 eV per atom, from antiferromagnetic bcc Cr (space group Im-3m) and trigonal Te (space group P3_121).", "Magnetism: undecided, since r²SCAN0 can't rank its best parallel and opposed orders. The results here are for the one that is antiferromagnetic, with no net moment. Spins are parallel out to 3.90 Å, and opposed in all of the Cr–Cr pairs at 6.12 Å and in none at 6.76 Å. The spins form alternating (001) layers, 6.1 Å apart. The moments within atomic spheres, whose radii are about 0.4 of each atom's shortest bond and so grow with it, are Cr ±3.39, Te ±0.29 μB. r²SCAN searched the magnetic orders from eight collinear starts, and its best with opposed spins was then relaxed in r²SCAN0, as were parallel spins. In r²SCAN0 it lies 17.9 meV per Cr below them, give or take 60 on these k-meshes, which is too little to rank them. The order that can't be ranked against this one has a net moment. In r²SCAN itself, the best order with opposed spins lies 1.9 meV per Cr above parallel spins.", "r²SCAN had relaxed the crystal to 26.86 Å³ per atom.", "Band gap (r²SCAN0): none, so it is a metal."]}, "run_times": {"this_calculation": ["r²SCAN single point, 11 runs: from 4 s (3 atoms, 144 k-points, spin-polarised) to 48 s (3 atoms, 3,179 k-points, spin-polarised) on 4 vCPUs, summing to 2.5 min.", "r²SCAN single point, 3 runs (12 atoms, 144 k-points, spin-polarised, light settings): 7 to 10 s each on 16 vCPUs, summing to 25 s.", "r²SCAN relaxation (3 atoms, 576 k-points, spin-polarised, 7 steps): 18 s on 4 vCPUs (AMD EPYC).", "r²SCAN relaxation, 4 runs (spin-polarised): from 6 s (6 atoms, 300 k-points, 7 steps) to 29 s (6 atoms, 1,734 k-points, 6 steps) on 16 vCPUs (AMD EPYC), summing to 73 s.", "r²SCAN+U single point, 19 runs (spin-polarised): from 3 s (3 atoms, 144 k-points) to 18 s (3 atoms, 3,179 k-points) on 4 vCPUs (AMD EPYC), summing to 2.0 min.", "r²SCAN+U single point, 2 runs (12 atoms, 144 k-points, spin-polarised, light settings): 7 to 14 s each on 16 vCPUs (AMD EPYC).", "r²SCAN+U search for the lowest filling of the orbitals, 2 runs (36 k-points, spin-polarised, light settings): 3 s (6 atoms) and 10 s (3 atoms) on 4 vCPUs (AMD EPYC).", "r²SCAN0 single point, 4 runs (spin-polarised): from 77 s (3 atoms, 384 k-points) to 3.4 min (6 atoms, 192 k-points) on 16 vCPUs (AMD EPYC), summing to 9.1 min.", "PBEsol+U single point, 12 runs (36 k-points, spin-polarised): from 3 s (3 atoms) to 9 s (6 atoms) on 4 vCPUs, summing to 54 s.", "PBEsol+U search for the lowest filling of the orbitals, 2 runs (36 k-points, spin-polarised, light settings): 4 s (6 atoms) and 9 s (3 atoms) on 4 vCPUs.", "r²SCAN0 relaxation, 2 runs (spin-polarised, 5 steps): 3.9 min (3 atoms, 384 k-points) and 7.4 min (6 atoms, 192 k-points) on 16 vCPUs (AMD EPYC).", "Together these used 6.4 vCPU-hours."]}}